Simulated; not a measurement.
{"formula": "Y4GeSe2S", "space_group": "P2/m", "property": "electric field gradients and quadrupole couplings", "method": {"name": "r²SCAN", "program": "dft", "known_error": "In our tests on 74 crystals, 83 quadrupole couplings of various elements lay typically 10% from the measured ones, and within 25% four times in five, though small ones can be far off."}, "notes": ["The gradients are for atoms at rest. Vzz is the tensor's principal value of largest size. A coupling is the size of eQVzz/h, for the isotope's tabulated quadrupole moment Q (Stone, IAEA, INDC(NDS)-0833, 2021). A site's number counts its element's sites in the structure's order."], "caution": "Some of these results are doubtful; see the notes after them.", "structure": {"cell": {"a": 6.999, "b": 4.058, "c": 7.094, "beta": 109.32}, "sites": [["Y", "2m", 0.2545, 0, 0.7673], ["Y", "2n", 0.2435, 0.5, 0.2353], ["Ge", "1a", 0, 0, 0], ["Se", "1f", 0, 0.5, 0.5], ["Se", "1g", 0.5, 0, 0.5], ["S", "1e", 0.5, 0.5, 0]], "relaxed_in": "r²SCAN", "starting_structure": "a calculated one from the Alexandria database"}, "values": {"sites": {"Y1": {"Vzz_1e21_V_per_m2": -4.37, "asymmetry": 0.04}, "Y2": {"Vzz_1e21_V_per_m2": 4.43, "asymmetry": 0.24}, "Ge": {"Vzz_1e21_V_per_m2": -0.59, "asymmetry": 0.92, "isotope": "73Ge", "quadrupole_coupling_size_MHz": 2.82, "highest_NQR_line_MHz": 0.435}, "Se1": {"Vzz_1e21_V_per_m2": -2.06, "asymmetry": 0.97}, "Se2": {"Vzz_1e21_V_per_m2": -2.5, "asymmetry": 0.58}, "S": {"Vzz_1e21_V_per_m2": -1.18, "asymmetry": 0.21, "Vzz_axis": "along a", "isotope": "33S", "quadrupole_coupling_size_MHz": 1.98, "highest_NQR_line_MHz": 0.998}}}, "ground_state": {"method": "r²SCAN", "program": "dft", "energy_above_hull_meV_per_atom": 8, "magnetic_order": "none"}, "notes_on_the_results": {"notes": ["By Löwdin's projections, S's p orbital along the axis of Vzz holds 1.59 electrons, and the two across it 1.58 each on average. These counts move charge from anions to cations, so they compare only between sites with like neighbours, and to about 0.03 electron. In our tests an imbalance of under 0.2 electron followed the gradient poorly.", "At Y1, Y2, Ge, Se1 and Se2, a coarser mesh of k-points may change the gradient by up to a quarter, or by 0.04 × 10²¹ V/m² where it is small.", "Where the asymmetry is near 1, Vzz's sign and axis say little."]}, "run_times": {"this_property": ["r²SCAN single point with electric field gradients, 2 runs (8 atoms): 17 s (960 k-points) and 30 s (2,000 k-points) on 16 vCPUs (AMD EPYC).", "r²SCAN single point (8 atoms, 432 k-points): 14 s on 16 vCPUs (AMD EPYC).", "Together these used 16 vCPU-minutes."]}}